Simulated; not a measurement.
{"formula": "Fr2RbAsCl6", "space_group": "Fm-3m", "property": "band gap", "method": {"name": "HSE06, without phonons or spin–orbit coupling, but for the values that name the coupling", "program": "dft"}, "notes": ["The change that spin–orbit coupling makes to the gap is from HSE06 made self-consistent with it.", "The remaining notes are on the crystal's structure and ground state.", "Nearly all the compounds of Fr from which the hull is built are copies of like elements' compounds, so a missing competing phase is likelier than usual."], "structure": {"cell": {"a": 11.063}, "sites": [["Fr", "8c", 0.25, 0.25, 0.25], ["Rb", "4a", 0, 0, 0], ["As", "4b", 0.5, 0.5, 0.5], ["Cl", "24e", 0.2751, 0, 0]], "relaxed_in": "r²SCAN+rVV10", "starting_structure": "a guess, made by putting other elements into another crystal's structure, with its cell estimated from like compounds, by learned potentials and a fit to DFT's volumes"}, "values": {"band_gap_eV": 4.29, "gap_type": "direct", "valence_top_at": "L", "conduction_bottom_at": "L", "least_direct_gap_eV": 4.29, "band_gap_with_spin_orbit_eV": 4.25, "least_direct_gap_with_spin_orbit_eV": 4.25}, "ground_state": {"method": "r²SCAN+rVV10", "program": "dft", "energy_above_hull_meV_per_atom": 39, "band_gap_eV": 3.66, "band_gap_with_spin_orbit_eV": 3.63, "magnetic_order": "none"}, "notes_on_the_results": {"on_the_method": {"known_error": "In our tests on ten ionic halides to which it gave 4 to 6 eV, HSE06 was 1.1 to 2.6 eV narrower than the measured band gap."}}, "run_times": {"this_property": ["HSE06 single point with band energies, 2 runs (10 atoms, 16 k-points): 9 s (bands at 1 k-point) and 14 s (bands at 2 k-points) on 16 vCPUs (Intel Xeon).", "HSE06+SOC single point with band energies (10 atoms, 16 k-points, bands at 1 k-point): 3.3 min on 32 vCPUs (Intel Xeon).", "Together these used 1.9 vCPU-hours."]}}